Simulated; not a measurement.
{"formula": "EuAl2Si2O8", "space_group": "P-3", "property": "effective masses", "method": {"name": "r²SCAN without spin–orbit coupling or phonons, as the bare bands' conductivity masses, averaged over each edge's carriers at 300 K", "program": "The DFT code and BoltzTraP2 26.3.1", "known_error": "We have no test on magnets or on bands as narrow as its holes', whose masses depend strongly on the functional, and whose real carriers often hop as small polarons."}, "notes": ["A carrier's mass is the harmonic mean over directions.", "The distance to the next band is the least at one k-point, among the states within 0.1 eV of the edge.", "A density-of-states mass is that of one band with both spins which would hold as many carriers.", "Spin–orbit coupling on its heavy atoms can change the masses markedly.", "The moments are held in their order, which a real crystal may have lost at 300 K. Another order, even of nearly the same energy, can halve or double a heavy mass.", "Values are capped at 50 mₑ. A heavier mass is only rough, and the interpolation's noise can make it far too light.", "r²SCAN puts europium's filled 4f states too high, so the holes here may be theirs where a real crystal's aren't.", "The remaining notes are on the crystal's structure and ground state.", "r²SCAN can make the volume of a compound of divalent Eu 5% too small.", "r²SCAN puts europium's filled 4f states too high, so the real gap may be much wider than r²SCAN's.", "r²SCAN can choose the wrong magnetic order, or give one to a crystal that really has none."], "caution": "Some of these results are doubtful; see the notes after them.", "structure": {"cell": {"a": 5.198, "c": 7.601}, "sites": [["Eu", "1a", 0, 0, 0], ["Al", "2d", "1/3", "2/3", 0.2889], ["Si", "2d", "1/3", "2/3", 0.7215], ["O", "2d", "1/3", "2/3", 0.5129], ["O", "6g", 0.0124, 0.4105, 0.799]], "relaxed_in": "r²SCAN", "starting_structure": "a calculated one, made by putting other elements into a structure from the Materials Project or the Crystallography Open Database and relaxing it with the learned potential PET-OMat"}, "values": {"electron_mass_mₑ": 0.47, "electron_masses_by_direction_mₑ": {"in the ab plane": 0.46, "along c": 0.5}, "electron_density_of_states_mass_mₑ": 0.29, "effective_density_of_conduction_states_at_300_K_per_cm3": 4e+18, "conduction_bottom_at": "Γ", "distance_to_the_next_conduction_band_of_its_spin_eV": 2.09, "distance_to_the_conduction_bottom_of_the_other_spin_eV": 0.15, "hole_mass_mₑ": "over 50", "hole_masses_by_direction_mₑ": {"in the ab plane": "over 50", "along c": "over 50"}, "hole_density_of_states_mass_mₑ": "over 50", "valence_top_at": "L", "distance_to_the_next_valence_band_of_its_spin_eV": 0.0, "distance_to_the_valence_top_of_the_other_spin_eV": "over 3"}, "ground_state": {"method": "r²SCAN", "program": "dft", "energy_above_hull_meV_per_atom": 0, "magnetic_order": "ferromagnetic", "kind_of_order_is_decided_in_this_method": false}, "notes_on_the_results": {"notes": ["Holes, whose edge lies at L: 310 mₑ in the ab plane and 5100 along c, with a harmonic mean of 450. Their density-of-states mass, that of one band with both spins which would hold as many carriers as all their valleys do, is 55 mₑ. At the edge's own wavevector, the next band of its spin lies 0.01 eV lower. Among the states within 0.1 eV of the edge, that vertical distance falls to zero. The other spin's edge lies about 4.82 eV lower.", "The gap of these bands, 0.68 eV, is well under HSE06's, 2.97, so their edges may be other states than the real ones, or have other shapes.", "The remaining notes are on the crystal's structure and ground state.", "The magnetic order is undecided, since the lowest states are too close to rank with confidence.", "The gap depends on the order: in r²SCAN and on the same k-points, another state, with opposed spins and no net moment, has a gap that is 0.07 eV wider."]}, "run_times": {"this_property": ["r²SCAN single point with band energies, 5 runs (13 atoms, 192 k-points, spin-polarised): from 13 s (bands at 68 k-points) to 27 s (bands at 320 k-points) on 16 vCPUs (Intel Xeon), summing to 94 s.", "BoltzTraP2, band interpolation and Boltzmann transport (13 atoms, 9 bands, 155 irreducible k-points): 7 s on 4 vCPUs (AMD EPYC).", "Together these used 26 vCPU-minutes."]}}